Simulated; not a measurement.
{"step": "TiHCpCl2* + H* → TiCpCl2* + H2*", "abbreviations": {"Cp": "cyclopentadienyl, C5H5"}, "face": "γ-TiAl(110)", "about": "Part of a network of reactions for the thermal atomic layer deposition of TiAl on itself. The slab was cut from the crystal at rev-vdW-DF2's lattice (a = 2.808, c = 4.064 Å), and is 8.4 Å thick, with its lowest 57% of atoms held and Al outermost. Its indices are those of the usual four-atom cell, whose a is √2 times that one. In rev-vdW-DF2 it had the lowest surface energy, by only 1 to 3%, of 8 endings of 5 low-index faces that aren't polar, each in its smallest cell, at chemical potentials midway between those of the film's equilibria with its two neighbouring solids. In rev-vdW-DF2's tests of this slab with Cl, CO and an adatom, a finer k-mesh than the energies' moved an energy of adsorption by up to 0.02 eV (1.3%), a wider cell (where the site was the same) by 0.02 eV (1.4%), and more held layers by 0.09 eV (6.0%), where the percentages are of those energies' mean size. The film is taken to be this form of the crystal, though it may grow in another, or be amorphous. The clean slab has no moment in rev-vdW-DF2, but r²SCAN+rVV10 has a magnetic state that is 5 meV an atom lower, which isn't used.", "method": "Plane-wave PAW DFT in our DFT code. rev-vdW-DF2 made the structures and vibrations, from starts that learned potentials proposed, and r²SCAN+rVV10, optB88-vdW and RPBE are single points on those structures. optB88-vdW is close kin to rev-vdW-DF2, so their agreement shows little, and RPBE has no dispersion, so it binds large fragments too weakly. A star marks what is adsorbed. Each fragment is alone in its cell on a clean face, where a film that grows is crowded and rough. Energies are electronic, with no zero-point energy unless they say so. The slab is Al48Ti36, with its lowest 48 atoms held, in a cell of 1.37 nm² by 25 Å, with a dipole correction. Its k-mesh is 2×2 shifted for structures and 3×3 for energies, which are extrapolated from a Gaussian smearing of 0.2 eV. Each energy had a search for lower electronic states. rev-vdW-DF2's also tested for a magnet, and the other methods have spin only where it found one. Wavenumbers are with the slab held still, so by the reduced mass the stretch of a bond to one of its atoms is too low, by up to about half where that atom is much the lighter. Reactants and products are each at their lowest found, and apart, from runs that aren't among those timed here. For a metal complex that any cycle doses, a whole silane, H2, O2, O3 and N2O, that is only among the forms in which it lands from the gas. Atoms count as bonded within 1.22 times the sum of their covalent radii plus 0.1 Å, and hollows of different stacking aren't told apart.", "search": "The learned potential PET-MAD began 36 scans and 80 guesses with the bonds half made, and refined the lowest, which it also tried at 24 other places. Another learned potential climbed from 32 copies of the lowest tops. DFT tried 1 of the lowest paths, and a lower one may exist. Moves between sites and conformers are taken to be faster than the step. One calculator jumped between all these structures, which is the likely cause of any warning on its trajectory's energy.", "known_errors": ["Against 15 barriers of small molecules on Ru, Rh, Ir and NiAl, derived from measurements (three are those of functionals that match molecular beams, one of them RPBE), the mean absolute error was 0.41 eV (46% of the mean size) in rev-vdW-DF2, 0.50 (55%) in r²SCAN+rVV10, 0.35 (39%) in optB88-vdW and 0.16 (18%) in RPBE. On average rev-vdW-DF2 put the 7 from the gas 0.56 eV (77%) too low, the 5 splittings on the surface 0.29 eV (31%) too low and the 3 recombinations 0.28 eV (22%) too high. In rev-vdW-DF2, 29 differences between them of over 0.2 eV (0.87 on average) were 58% off, and 86% had the right sign. So rev-vdW-DF2 missed our pass mark (0.2 eV and 25%, with differences under 50% off and 85% right in sign). RPBE met it. Trends between faces are barely tested. No measured case had a halogen, a precursor or a large ligand, or was on Mo or a silicide.", "In all 26 whole reactions that were checked against tabulated enthalpies (of metal halides, carbonyls and RuO₄), all four methods put the way from the gaseous precursor to the film too far uphill, by a mean 1.6 to 1.9 eV a molecule (47% to 57% of the mean size). Their spread doesn't show this error, and how it's shared among the steps is unknown.", "A random 162 steps were searched again on PET-MAD alone, about three times as hard and from another seed. In rev-vdW-DF2 its top was over 0.1 eV lower (about 14% of a typical barrier) in 24, and that much higher in 11. Only 10 of the lower ones were converged saddles that lead to the products, and those were at most 0.5 eV lower.", "As a test of the program alone, VASP made r²SCAN+rVV10 single points on the same structures for 1099 steps of smaller fragments without spin. Its barriers differed from our DFT code's by a mean 0.004 eV (0.6% of their mean size), and by at most 0.03."], "outcome": "On the lowest proposed path DFT couldn't converge this step's saddle, so the barrier is only an estimate, which may be too high or too low. The top is no stationary point: DFT relaxed it with its reacting coordinates held where PET-MAD's path was highest, and with springs on any other bond within the adsorbate that was about to part. ", "reaction_energy_eV": {"rev-vdW-DF2": 0.83, "r²SCAN+rVV10": 0.98, "optB88-vdW": 0.8, "RPBE": 0.55, "range": "0.43 eV, 54% of their mean size (0.18 eV without RPBE)", "signs": "agree"}, "in_rev-vdW-DF2": {"apart": {"TiHCpCl2*": "Ti to 4 Al and 1 Ti; Cl to 1 Al (×2); H to 1 Al and 2 Ti", "H*": "H to 1 Al and 2 Ti", "TiCpCl2*": "Ti to 4 Al and 1 Ti; Cl to 1 Al (×2)", "H2*": "no bond to the slab"}, "at_the_top": {"bonds_to_the_slab_Å": {"Ti1–Ti(s)": [2.92], "Ti1–Al(s)": [2.92, 3.01, 3.05, 3.11], "Cl12–Al(s)": [2.32], "Cl13–Al(s)": [2.3], "H14–Ti(s)": [1.85], "H15–Ti(s)": [1.83], "H15–Al(s)": [2.01]}, "own_bonds_Å": {"Ti1–C2": 2.46, "Ti1–C4": 2.44, "C2–C4": 1.41, "Ti1–C6": 2.36, "C4–C6": 1.42, "Ti1–C8": 2.37, "C6–C8": 1.42, "Ti1–C10": 2.42, "C2–C10": 1.44, "C8–C10": 1.42, "Ti1–Cl12": 2.52, "Ti1–Cl13": 2.54}, "bader_charge_e": -1.5, "bader_charges_e": {"Ti1": 1.28, "C2": -0.18, "C4": -0.1, "C6": -0.12, "C8": -0.13, "C10": -0.26, "Cl12": -0.79, "Cl13": -0.79}, "work_function_eV": {"clean": 4.29, "with_it": 3.99}, "d_band_centre_of_the_bonded_atoms_when_clean_eV": 1.13, "moment_of_the_cell_μB": 0.39, "largest_move_of_a_slab_atom_Å": 0.25, "wavenumbers_cm-1": "32i 60 70 73 103 112 142 166 180 192 210 237 254 285 297 325 401 426 579 584 673 788 802 815 822 826 883 903 985 999 1042 1059 1114 1236 1330 1351 1357 1413 1424 1534 3042 3090 3138 3147 3158", "structure_Å": "Ti1 0.00 0.00 1.69; C2 -2.12 0.64 2.77; H3 -2.89 1.31 2.39; C4 -1.06 0.99 3.64; H5 -0.79 2.00 3.94; C6 -0.38 -0.20 4.01; H7 0.51 -0.25 4.64; C8 -1.02 -1.30 3.38; H9 -0.74 -2.34 3.47; C10 -2.10 -0.78 2.60; H11 -2.91 -1.37 2.17; Cl12 1.59 1.84 2.34; Cl13 2.00 -1.41 2.37; H14 -0.24 -2.45 0.75; H15 0.55 -3.10 0.63; Ti(s) 0.09 0.16 -1.23; Al(s) 2.15 1.60 0.10; Al(s) -1.96 1.59 -0.01; Al(s) 2.27 -1.16 0.09; Al(s) -2.06 -1.19 -0.02; Ti(s) 0.07 -2.61 -1.07; Al(s) 2.20 -4.05 -0.03"}}, "doubts": ["Some of these results are doubtful; see the notes after them."], "notes_on_the_results": {"doubts": ["TiHCpCl2* has a moment, but r²SCAN+rVV10 would make the whole slab a magnet. So that method ran without spin, and its energy includes rev-vdW-DF2's change with spin, of -0.06 eV.", "TiHCpCl2* has a moment in RPBE that differs from rev-vdW-DF2's by over 2 μB, so that energy may include the slab's own magnetism.", "TiCpCl2* has a moment, but r²SCAN+rVV10 would make the whole slab a magnet. So that method ran without spin, and its energy includes rev-vdW-DF2's change with spin, of -0.02 eV.", "TiCpCl2* has a moment in RPBE that differs from rev-vdW-DF2's by over 2 μB, so that energy may include the slab's own magnetism.", "The top has a moment, but r²SCAN+rVV10 would make the whole slab a magnet. So that method ran without spin, and its energy includes rev-vdW-DF2's change with spin, of -0.01 eV.", "The top has a moment in RPBE that differs from rev-vdW-DF2's by over 2 μB, so that energy may include the slab's own magnetism."]}, "run_times": ["a search for a fragment's poses with the learned potential PET-MAD (98 atoms): 1,340 s on 16 vCPUs (AMD EPYC).", "a search for a step's saddles with the learned potential PET-MAD (99 atoms): 3,798 s on 16 vCPUs (Intel Xeon).", "rev-vdW-DF2 search for a saddle and its ends in our DFT code, with the learned potential PET-MAD choosing the steps, 2 runs (99 atoms): 1,249 to 1,415 s each on 16 vCPUs (AMD EPYC, Intel Xeon).", "rev-vdW-DF2 relaxation of a slab in our DFT code (84 atoms): 24 s on 16 vCPUs (AMD EPYC).", "rev-vdW-DF2 single point on a slab in our DFT code, with a search for lower electronic states, 4 runs (84 to 99 atoms): 22 to 371 s each on 16 vCPUs (AMD EPYC, Intel Xeon).", "r²SCAN+rVV10 single point on a slab in our DFT code, with a search for lower electronic states, 2 runs (84 to 99 atoms): 85 to 246 s each on 16 vCPUs (AMD EPYC, Intel Xeon).", "optB88-vdW single point on a slab in our DFT code, with a search for lower electronic states, 2 runs (84 to 99 atoms): 35 to 410 s each on 16 vCPUs (AMD EPYC).", "RPBE single point on a slab in our DFT code, with a search for lower electronic states, 2 runs (84 to 99 atoms): 26 to 701 s each on 16 vCPUs (AMD EPYC).", "searches for saddles and their ends with a learned potential, and not DFT (99 atoms): 27 s on one shared H100.", "rev-vdW-DF2 force constants of an adsorbate by finite differences in our DFT code, 3 runs (99 atoms): 1,733 to 3,081 s each on 16 vCPUs (Intel Xeon)."]}